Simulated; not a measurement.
{"material": "amorphous SiO₂/largely crystalline HfO₂ with an oxide layer of 50% V and 50% W", "family": "dipole layers between amorphous silica and largely crystalline hafnia", "design": {"dopant": "V", "codopant": "W", "share": 50}, "added_cations_1e14_per_cm2": {"V": 3.63, "W": 3.63}, "method": "Learned potentials made this structure. NEP89 quenched the two films, and PET-MAD relaxed them, and then, with every mass set to 25 u, melted the middle of the stack at 5000 K, held it at 3200 K for 4.5 ps, cooled it to 1400 K in 9 ps and then to 100 K, and relaxed it. r²SCAN at 500 eV (PAW, Γ point, dipole correction) then relaxed it for up to 12 steps, towards 0.12 eV/Å. Atoms tagged 0 stayed where the potentials put them, and those tagged 2 moved as one body. The undoped stacks' and crystalline oxides' values were calculated beforehand in the DFT code, with the same PAW files. A threshold shift is the vacuum step of a blank, which is the same stack with a layer of HfO₂, less this stack's. Each film's order is measured by the strongest Bragg peak of its outermost 12 cations, which is 1 in a perfect crystal. With only that many atoms, even a glass has a sizeable peak by chance. They are mostly atoms that are held during the melt, so either film can be less ordered nearer the layer. A cell counts only if a chain of bonds to oxygen joins the silica to the hafnia. By our own rule, a bond is within 1.25 times the sum of two covalent radii, or 3.1 Å for Ag, Cd, Hg, Tl, Pb, Bi and Po. This test wasn't applied to the blank's cells, or to those of the check against measurements.", "check_against_measurements": "This method missed its check: for six elements, differences between mean shifts were 0.32 V off, where 0.25 was allowed and predicting no change gives 0.44. That supports a large change's direction, and not its size. The other quantities are unchecked. No measured shift was compared for V. No measured shift was compared for W.", "limits": "There is no silicon channel, gate metal or fixed charge, and the layer was put at the interface by hand. The potentials have no explicit long-range electrostatics. PET-MAD's energies favour large dipoles more than r²SCAN's do, so it probably exaggerates differences between layers. The slab's free faces can set its gap. The melt's height is fixed by an assumed volume for each oxide, which the added thickness mostly repeats.", "zero_of_the_shifts": "The blank only adds HfO₂ to HfO₂, which should shift nothing, yet its vacuum step lies 0.26 ± 0.05 V from that of the stack with no layer, for an unknown cause. So the zero of these shifts is unsure by about that much, and those from the blank were mostly more negative than the measured ones. This layer's mean shift is negative from the blank and positive from the stack with no layer, so the calculation doesn't show which way it moves a threshold.", "threshold_shift_of_all_cells_V": {"mean": -0.227, "standard_error": 0.069, "cells": 107, "mean_from_the_stack_with_no_layer": 0.031}, "r2SCAN": {"vacuum_step_hafnia_less_silica_eV": -0.369, "slab_gap_eV": 1.858, "highest_filled_state_shares": {"Si": 0.04, "O": 0.95, "Hf": 0.01, "V": 0.0, "W": 0.0}, "lowest_empty_state_shares": {"Si": 0.0, "O": 0.25, "Hf": 0.03, "V": 0.7, "W": 0.02}, "threshold_shift_V": -0.027, "largest_force_left_eV_per_angstrom": 0.141, "dopants": {"V": {"effective_coordination_number": 3.92, "oxygen_bond_angstrom": 1.716, "share_of_its_oxygens_on_Si": 0.27, "share_of_its_oxygens_on_Hf": 0.6}, "W": {"effective_coordination_number": 4.59, "oxygen_bond_angstrom": 1.841, "share_of_its_oxygens_on_Si": 0.05, "share_of_its_oxygens_on_Hf": 0.68}}, "strongest_Bragg_peak_of_the_outermost": {"Hf": 0.87, "Si": 0.52}, "fewest_bonds_to_cut_to_part_the_films": 6, "Si_O_Si_bridges": 43, "oxygens_on_one_Si": 10, "O_O_bonds": 0}, "structure_from_the_learned_potentials": {"cell_angstrom": [10.5, 10.5, 31.0], "elements": "Si O O Si Si Si Si O O Si Si O Si O O O O O O Si O O Si O O O O Si O Si O Si O O O O O O Si O O O Si O Si O Si Si O Si O Si Si O O Si O O O O O O O Si O Si O O O O O O O O O O Hf O O O O O O Hf Hf O Hf Hf Hf Hf O Hf O O Hf Hf Hf O O O O O O Hf Hf O O O O O O O Hf O O Hf O O O O O Hf O Hf O O O O O O O Hf O Hf O Hf Hf O O O Hf O Hf Hf V W O O O O W W O O O V O O O O O O O O V O O O O O V O O W", "tags": "111001111100101010001101100110101000101010111000011100101001101101110101111211211211111112111211211121221121112122111221211122121221121121112211111111111111111111111111111111", "positions_angstrom": [[1.101, 0.795, 13.207], [4.132, 4.126, 10.616], [3.261, 7.999, 11.344], [3.596, 3.694, 6.422], [5.059, 10.08, 8.242], [7.14, 3.855, 12.093], [1.756, 7.4, 11.216], [9.687, 9.53, 11.978], [2.057, 1.376, 14.345], [9.514, 4.366, 15.31], [6.963, 6.134, 8.009], [6.933, 4.547, 8.3], [9.915, 9.212, 10.38], [4.485, 0.013, 5.032], [5.798, 2.981, 12.325], [4.47, 0.942, 7.546], [1.806, 0.392, 11.8], [0.477, 1.61, 7.689], [4.698, 9.013, 7.094], [1.615, 8.083, 6.881], [1.778, 5.872, 10.692], [10.183, 5.722, 9.173], [4.222, 6.594, 6.375], [0.062, 4.006, 11.314], [7.694, 3.703, 10.576], [10.227, 4.294, 7.031], [6.672, 10.283, 8.408], [4.472, 9.044, 10.993], [3.306, 2.396, 12.367], [5.058, 1.201, 6.028], [8.418, 3.339, 12.926], [3.952, 9.093, 5.63], [10.135, 0.058, 9.542], [4.401, 7.62, 5.094], [2.312, 8.982, 5.672], [0.42, 6.954, 6.808], [3.921, 4.814, 13.211], [8.428, 6.353, 7.307], [4.214, 3.027, 9.4], [5.656, 6.439, 7.117], [0.741, 8.268, 10.279], [4.059, 3.789, 7.97], [3.216, 1.113, 11.396], [3.301, 1.732, 9.883], [7.117, 3.221, 9.156], [4.502, 2.638, 5.578], [7.608, 0.792, 7.509], [0.862, 3.185, 7.506], [8.03, 2.126, 8.381], [7.35, 7.772, 10.64], [8.904, 3.08, 16.009], [0.721, 4.807, 10.047], [9.959, 5.845, 7.547], [2.048, 3.235, 6.406], [8.506, 8.635, 9.868], [10.395, 0.1, 7.943], [6.81, 6.831, 9.448], [1.39, 3.783, 8.933], [3.802, 5.15, 5.774], [4.249, 9.48, 9.461], [4.308, 10.464, 11.747], [8.996, 0.065, 7.08], [4.344, 3.3, 15.267], [4.315, 3.637, 12.173], [0.916, 9.347, 7.682], [10.019, 3.342, 12.703], [5.726, 2.446, 9.406], [5.972, 8.494, 11.178], [6.688, 1.162, 6.193], [0.024, 4.125, 14.042], [2.917, 7.122, 7.29], [6.691, 5.298, 12.604], [3.686, 7.74, 22.345], [8.268, 5.31, 20.982], [9.165, 7.962, 14.283], [6.922, 0.332, 25.969], [4.944, 2.214, 19.942], [5.08, 7.683, 17.624], [8.852, 6.108, 24.328], [8.022, 8.065, 19.613], [1.346, 0.752, 21.938], [10.116, 4.068, 23.587], [10.416, 1.786, 12.805], [7.885, 10.418, 19.73], [7.37, 6.744, 13.764], [6.405, 3.453, 20.882], [2.127, 10.27, 20.404], [6.261, 5.497, 21.134], [0.306, 2.417, 22.642], [5.45, 5.908, 24.838], [9.356, 7.622, 22.209], [5.843, 2.184, 22.968], [4.137, 2.477, 21.797], [3.762, 9.499, 24.796], [5.176, 9.121, 21.128], [0.016, 6.018, 22.99], [7.789, 7.686, 23.622], [3.881, 5.261, 21.147], [1.545, 3.45, 21.22], [6.178, 0.796, 20.704], [6.834, 4.909, 25.812], [3.822, 0.581, 19.366], [0.554, 7.609, 24.092], [5.682, 9.95, 24.778], [2.713, 6.909, 20.753], [6.682, 8.578, 22.177], [7.596, 2.774, 23.879], [6.414, 6.076, 23.04], [0.734, 6.255, 20.969], [1.248, 8.627, 21.338], [2.174, 2.571, 23.713], [9.288, 2.441, 21.351], [2.926, 0.643, 23.541], [6.248, 7.978, 24.948], [10.456, 3.785, 19.062], [8.789, 1.269, 16.923], [0.717, 9.077, 18.922], [6.568, 0.364, 23.161], [4.808, 4.195, 23.815], [9.439, 9.852, 20.92], [3.696, 6.639, 25.34], [3.15, 4.113, 22.731], [0.229, 7.863, 16.438], [9.96, 7.85, 20.288], [8.731, 9.365, 24.24], [10.075, 0.9, 23.683], [8.117, 7.236, 11.94], [9.087, 2.495, 25.918], [2.119, 6.856, 18.469], [2.023, 5.734, 23.306], [4.642, 1.385, 24.365], [8.6, 3.561, 20.008], [3.935, 4.96, 16.934], [8.364, 1.024, 24.799], [5.504, 7.181, 20.269], [10.401, 9.472, 22.937], [8.488, 4.151, 25.013], [5.812, 9.87, 16.498], [3.712, 10.321, 21.896], [3.419, 8.66, 19.761], [2.646, 7.767, 24.096], [1.641, 9.698, 23.844], [1.937, 0.864, 16.197], [4.407, 9.724, 17.928], [1.451, 8.15, 17.688], [6.436, 10.189, 14.859], [8.136, 1.916, 18.851], [2.05, 2.782, 16.842], [6.534, 8.627, 13.957], [8.448, 5.565, 15.002], [6.581, 7.329, 18.555], [4.099, 5.356, 15.02], [3.153, 3.332, 19.035], [0.981, 7.461, 12.69], [9.849, 6.647, 18.517], [10.31, 8.604, 13.3], [2.803, 6.471, 15.057], [0.114, 0.732, 16.791], [6.686, 5.568, 18.881], [2.563, 9.33, 16.973], [7.805, 7.233, 17.062], [3.866, 1.058, 16.852], [8.332, 10.084, 17.893], [5.403, 2.762, 18.033], [1.448, 3.061, 19.52], [6.038, 9.374, 19.195], [7.998, 0.555, 15.148], [5.61, 6.262, 14.921], [1.245, 1.405, 19.387], [5.322, 0.735, 14.123], [9.513, 6.665, 16.904], [0.625, 9.936, 14.072], [10.344, 5.189, 16.485], [3.89, 3.08, 17.015]]}, "structure_after_r2SCAN": {"cell_angstrom": [10.5, 10.5, 31.0], "elements": "Si O O Si Si Si Si O O Si Si O Si O O O O O O Si O O Si O O O O Si O Si O Si O O O O O O Si O O O Si O Si O Si Si O Si O Si Si O O Si O O O O O O O Si O Si O O O O O O O O O O Hf O O O O O O Hf Hf O Hf Hf Hf Hf O Hf O O Hf Hf Hf O O O O O O Hf Hf O O O O O O O Hf O O Hf O O O O O Hf O Hf O O O O O O O Hf O Hf O Hf Hf O O O Hf O Hf Hf V W O O O O W W O O O V O O O O O O O O V O O O O O V O O W", "tags": "111001111100101010001101100110101000101010111000011100101001101101110101111211211211111112111211211121221121112122111221211122121221121121112211111111111111111111111111111111", "positions_angstrom": [[1.328, 0.91, 13.416], [4.185, 4.174, 10.624], [3.413, 7.991, 11.327], [3.596, 3.694, 6.422], [5.059, 10.08, 8.242], [7.291, 3.924, 12.089], [1.896, 7.44, 11.175], [9.82, 9.484, 11.991], [2.431, 1.286, 14.522], [9.551, 4.759, 15.386], [6.963, 6.134, 8.009], [6.933, 4.547, 8.3], [10.02, 9.214, 10.381], [4.485, 0.013, 5.032], [5.937, 3.064, 12.283], [4.47, 0.942, 7.546], [1.906, 0.501, 11.949], [0.477, 1.61, 7.689], [4.698, 9.013, 7.094], [1.615, 8.083, 6.881], [1.862, 5.919, 10.63], [10.207, 5.732, 9.175], [4.222, 6.594, 6.375], [0.186, 4.086, 11.374], [7.8, 3.741, 10.551], [10.227, 4.294, 7.031], [6.672, 10.283, 8.408], [4.585, 9.088, 11.022], [3.469, 2.454, 12.439], [5.058, 1.201, 6.028], [8.562, 3.337, 12.898], [3.952, 9.093, 5.63], [10.196, 0.079, 9.555], [4.401, 7.62, 5.094], [2.312, 8.982, 5.672], [0.42, 6.954, 6.808], [4.098, 4.879, 13.23], [8.428, 6.353, 7.307], [4.248, 3.062, 9.42], [5.656, 6.439, 7.117], [0.877, 8.316, 10.249], [4.059, 3.789, 7.97], [3.317, 1.17, 11.472], [3.349, 1.774, 9.949], [7.153, 3.235, 9.172], [4.502, 2.638, 5.578], [7.608, 0.792, 7.509], [0.862, 3.185, 7.506], [8.03, 2.126, 8.381], [7.448, 7.809, 10.603], [9.269, 3.479, 16.284], [0.774, 4.844, 10.047], [9.959, 5.845, 7.547], [2.048, 3.235, 6.406], [8.621, 8.639, 9.82], [10.395, 0.1, 7.943], [6.843, 6.873, 9.435], [1.39, 3.783, 8.933], [3.802, 5.15, 5.774], [4.298, 9.523, 9.501], [4.395, 10.494, 11.804], [8.996, 0.065, 7.08], [4.892, 3.644, 15.377], [4.458, 3.703, 12.176], [0.916, 9.347, 7.682], [10.164, 3.525, 12.822], [5.755, 2.475, 9.432], [6.097, 8.555, 11.201], [6.688, 1.162, 6.193], [0.015, 4.508, 14.079], [2.917, 7.122, 7.29], [6.847, 5.372, 12.587], [4.34, 8.299, 22.594], [8.912, 5.828, 21.218], [9.511, 7.825, 14.317], [7.569, 0.901, 26.212], [5.544, 2.744, 20.166], [5.713, 8.174, 17.878], [9.499, 6.678, 24.572], [8.664, 8.568, 19.857], [1.999, 1.331, 22.182], [10.763, 4.637, 23.831], [10.759, 2.064, 13.165], [8.5, 10.951, 19.992], [7.512, 6.893, 13.713], [7.043, 3.984, 21.088], [2.76, 10.818, 20.66], [6.91, 6.022, 21.398], [0.951, 2.983, 22.896], [6.097, 6.478, 25.082], [9.992, 8.174, 22.458], [6.49, 2.752, 23.207], [4.777, 3.048, 22.034], [4.41, 10.069, 25.04], [5.792, 9.676, 21.379], [0.658, 6.586, 23.251], [8.436, 8.256, 23.866], [4.524, 5.82, 21.39], [2.19, 4.018, 21.457], [6.778, 1.335, 20.936], [7.482, 5.479, 26.056], [4.441, 1.115, 19.584], [1.202, 8.178, 24.336], [6.329, 10.52, 25.022], [3.344, 7.459, 21.014], [7.322, 9.151, 22.412], [8.243, 3.344, 24.122], [7.074, 6.637, 23.28], [1.372, 6.818, 21.21], [1.89, 9.186, 21.611], [2.821, 3.141, 23.957], [9.942, 3.024, 21.587], [3.574, 1.212, 23.784], [6.895, 8.548, 25.192], [11.071, 4.326, 19.261], [9.376, 1.657, 17.141], [1.335, 9.61, 19.197], [7.215, 0.933, 23.405], [5.455, 4.764, 24.059], [10.074, 10.398, 21.166], [4.343, 7.209, 25.584], [3.794, 4.679, 22.985], [0.876, 8.403, 16.574], [10.592, 8.393, 20.537], [9.378, 9.935, 24.483], [10.722, 1.469, 23.927], [8.248, 7.289, 11.888], [9.734, 3.065, 26.161], [2.789, 7.396, 18.703], [2.67, 6.304, 23.549], [5.29, 1.955, 24.608], [9.219, 4.082, 20.22], [4.475, 5.415, 16.921], [9.011, 1.593, 25.042], [6.179, 7.714, 20.53], [11.05, 10.03, 23.191], [9.136, 4.72, 25.257], [6.322, 10.287, 16.607], [4.344, 10.888, 22.136], [4.065, 9.192, 20.036], [3.293, 8.336, 24.34], [2.288, 10.268, 24.088], [2.528, 1.295, 16.437], [5.024, 10.221, 18.145], [2.005, 8.639, 17.955], [7.077, 10.51, 14.996], [8.784, 2.378, 19.105], [2.653, 3.246, 16.933], [7.157, 8.952, 14.104], [8.239, 5.571, 14.971], [7.2, 7.855, 18.834], [4.349, 5.602, 14.959], [3.712, 3.869, 19.194], [1.214, 7.573, 12.678], [10.619, 7.218, 18.713], [10.534, 8.664, 13.34], [2.867, 6.434, 15.056], [0.723, 1.184, 17.061], [7.332, 6.099, 19.1], [3.152, 9.81, 17.262], [8.454, 7.816, 17.266], [4.48, 1.533, 17.064], [8.889, 10.532, 18.153], [5.97, 3.314, 18.24], [2.054, 3.614, 19.766], [6.643, 9.895, 19.432], [8.655, 0.814, 15.387], [5.608, 6.809, 14.634], [1.867, 1.952, 19.646], [6.079, 1.073, 14.126], [10.102, 7.315, 17.131], [0.691, 10.053, 14.131], [10.381, 5.806, 16.398], [4.484, 3.556, 17.161]]}, "notes_on_the_results": {"note": "This is one small cell. Its step scatters from cell to cell by 0.6 to 1.2 V, depending on the layer, so only the mean of many is a prediction. A state's shares are as the DFT code divides it among the atoms, and another division would give other shares. In 26 of the 107 cells in the mean, cutting 3 bonds or fewer would part the two films. The other 81 have a mean shift of −0.27 ± 0.08 V."}, "run_times": ["melt and quench of 2 cells with the learned potential PET-MAD, 64 runs (174 atoms): 2,150 to 5,982 s each on 4 vCPUs (AMD EPYC, Intel Xeon).", "r²SCAN relaxation, 128 runs (174 atoms): 134 to 1,128 s each on 16 vCPUs (AMD EPYC, Intel Xeon).", "HSE06 single point (174 atoms): 727 s on 16 vCPUs (AMD EPYC)."]}